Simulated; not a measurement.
{"formula": "BaHgMnBr4", "space_group": "P2_1/m", "property": "band gap", "method": {"name": "HSE06, without phonons or spin–orbit coupling, but for the values that name the coupling", "program": "dft", "known_error": "We have no test on such magnets, and in our tests on 44 magnetic insulators of 3d metals HSE06 missed the measured gap by 0.7 eV on average."}, "notes": ["Whether the gap is direct is judged in the zone of the magnetic cell, which is twice as large as the crystal's primitive cell and folds its bands.", "Excitations within a partly filled d shell can absorb light far below this gap.", "That is with the moments along c, and is only an estimate, since a magnet's band edges may be other states in the two methods.", "The remaining notes are on the crystal's structure and ground state.", "r²SCAN+U+rVV10 can choose the wrong magnetic order, or give one to a crystal that really has none."], "caution": "The crystal's structure or ground state is in some doubt; see the notes after the results.", "values": {"band_gap_eV": 3.81, "gap_type": "indirect", "least_direct_gap_eV": 3.88, "band_gap_with_spin_orbit_eV": 3.75, "sizes_of_the_largest_moments_within_atomic_spheres_μB": {"Mn": 4.39}}, "structure": {"cell": {"a": 7.348, "b": 7.393, "c": 9.195, "beta": 107.22}, "sites": [["Ba", "2e", 0.2032, 0.25, 0.461], ["Hg", "2e", 0.63, 0.25, 0.9108], ["Mn", "2e", 0.6302, 0.25, 0.2365], ["Br", "2e", 0.2793, 0.25, 0.136], ["Br", "2e", 0.6611, 0.25, 0.5343], ["Br", "4f", 0.139, 0.01, 0.7403]], "relaxed_in": "r²SCAN+U+rVV10 (U = 1.7 eV on Mn)", "starting_structure": "a calculated one from the Alexandria database"}, "ground_state": {"method": "r²SCAN+U+rVV10", "program": "dft", "energy_above_hull_meV_per_atom": 129, "band_gap_eV": 3.4, "band_gap_with_spin_orbit_eV": 3.34, "magnetic_order": "antiferromagnetic"}, "notes_on_the_results": {"notes": ["The gap with spin–orbit coupling is HSE06's, less the 0.06 eV that the coupling takes from the gap in r²SCAN+U+rVV10 on this structure.", "The remaining notes are on the crystal's structure and ground state.", "The crystal's relaxation moved far from the starting structure."]}, "run_times": {"this_property": ["HSE06 single point with band energies (28 atoms, 9 k-points, bands at 8 k-points, spin-polarised): 94 s on 32 vCPUs (Intel Xeon).", "PBEsol+U single point (28 atoms, 3 k-points, spin-polarised): 12 s on 4 vCPUs (Intel Xeon).", "HSE06 single point (28 atoms, 9 k-points, spin-polarised): 44 s on 32 vCPUs (Intel Xeon).", "Together these used 74 vCPU-minutes."]}}